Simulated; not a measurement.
{"formula": "SrY3Mg4", "space_group": "P4/mmm", "property": "relaxed structure and formation energy", "method": {"name": "r²SCAN", "program": "dft", "known_error": "On alloys and other crystals with few anions or none in our tests, it missed measured formation enthalpies by 0.05 eV per atom and volumes by 1.5% on average. Its competing phases and elements may have used any of our builds. Put on one zero, their energies agreed within 0.13 meV per atom in nine of ten, but about one magnetic run in fifty ended in another state."}, "notes": ["A learned potential took the relaxation's first steps, and DFT finished it. No distortion of lower symmetry was looked for, except any that an order of spins or orbitals brings, so the crystal may be unstable against one.", "The hull is built from a list of measured and predicted phases of these elements, in the same method. Most of those were relaxed by a learned potential and then loosely by DFT, which in a few left the potential's cell as it was.", "In our tests the cohesive energies of 22 transition metals missed by 0.4 eV per atom on average, and a compound carries its elements' errors in proportion.", "The states at the Fermi level are averaged over about 0.1 eV.", "A label such as Y1 counts that element's sites, in the structure's order.", "The formation energy is relative to fcc Sr (ferromagnetic in r²SCAN, unlike the real metal; the moments lower that metal by about 8 meV per Sr atom), hcp Y (ferromagnetic in r²SCAN, unlike the real metal; the moments lower that metal by about 40 meV per Y atom) and hcp Mg.", "Our list of phases has no other structure of this formula, so none was compared."], "caution": "Some of these results are doubtful; see the notes after them.", "values": {"formation_energy_eV_per_atom": -0.057, "energy_above_hull_meV_per_atom": 48, "cohesive_energy_eV_per_atom": 2.68, "band_gap_eV": 0.0, "states_at_fermi_level_per_eV_per_atom": 0.88, "unenhanced_sommerfeld_coefficient_mJ_per_K2_per_mol_of_atoms": 2.09, "density_g_per_cm3": 3.16, "volume_Å3_per_atom": 29.63, "magnetic_order": "ferromagnetic", "kind_of_order_is_decided_in_this_method": false, "net_moment_μB_per_formula_unit": 0.28, "dimensions_of_bonding": 3, "is_polar": false, "nearest_neighbours_Å": {"Y–Mg": 3.31, "Sr–Mg": 3.45}, "neighbours": {"Sr": "8 Mg at 3.45 Å and 6 Y (4 at 3.90 and 2 at 3.91 Å)", "Y1": "8 Mg at 3.31 Å, 4 Y at 3.90 Å and 2 Sr at 3.91 Å", "Y2": "8 Mg at 3.45 Å, 4 Sr at 3.90 Å and 2 Y at 3.91 Å", "Y3": "8 Mg at 3.31 Å and 6 Y (4 at 3.90 and 2 at 3.91 Å)", "Mg": "6 Y (4 at 3.31 and 2 at 3.45 Å), 2 Sr at 3.45 Å and 1 Mg at 3.67 Å"}, "lowest_mixture_of_other_formulas": [{"formula": "YMg", "space_group": "Pm-3m", "share_of_atoms": 0.75, "formation_energy_eV_per_atom": -0.112, "structure_is_from": "the Materials Project"}, {"formula": "SrMg2", "space_group": "P6_3/mmc", "share_of_atoms": 0.188, "formation_energy_eV_per_atom": -0.111, "structure_is_from": "the Materials Project"}, {"formula": "Sr", "share_of_atoms": 0.062}], "energy_above_that_mixture_meV_per_atom": 48}, "structure": {"cell": {"a": 5.509, "c": 7.81}, "sites": [["Sr", "1a", 0, 0, 0], ["Y", "1b", 0, 0, 0.5], ["Y", "1c", 0.5, 0.5, 0], ["Y", "1d", 0.5, 0.5, 0.5], ["Mg", "4i", 0, 0.5, 0.2649]], "relaxed_in": "r²SCAN", "before_relaxation": {"source": "a calculated one from the Alexandria database", "space_group": "P4/mmm", "cell": {"a": 5.521, "c": 7.718}, "sites": [["Sr", "1a", 0, 0, 0], ["Y", "1b", 0, 0, 0.5], ["Y", "1c", 0.5, 0.5, 0], ["Y", "1d", 0.5, 0.5, 0.5], ["Mg", "4i", 0, 0.5, 0.2647]]}}, "notes_on_the_results": {"notes": ["The magnetic order is undecided, since a rougher run with opposed spins, which are slight within the atomic spheres, ended near or below parallel spins and wasn't followed up. DFT often gives a metal weak moments that the real one lacks, so this one's may not be real."]}, "run_times": {"relaxation_and_ground_state": ["The learned potential PET-MAD, first guess at the structure, which DFT may not use (8 atoms): 11 s on 4 vCPUs (AMD EPYC).", "r²SCAN single point, 10 runs (8 atoms): from 6 s (150 k-points, light settings) to 32 s (392 k-points, spin-polarised) on 4 vCPUs (AMD EPYC), summing to 2.5 min.", "r²SCAN single point, 3 runs (16 atoms, spin-polarised, light settings): from 10 s (100 k-points) to 19 s (96 k-points) on 16 vCPUs (AMD EPYC), summing to 40 s.", "r²SCAN relaxation, 2 runs (8 atoms, 4 steps): 9 s (150 k-points, spin-polarised) and 11 s (392 k-points) on 16 vCPUs (AMD EPYC).", "r²SCAN relaxation (8 atoms, 150 k-points, 5 steps): 13 s on 4 vCPUs (AMD EPYC).", "r²SCAN single point with band energies (8 atoms, 392 k-points, bands at 100 k-points, spin-polarised): 13 s on 16 vCPUs (AMD EPYC).", "Together these used 31 vCPU-minutes."]}}